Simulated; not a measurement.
{"formula": "Cs2SnAsH", "space_group": "P2_1/m", "property": "relaxed structure and formation energy", "method": {"name": "r²SCAN+rVV10", "program": "dft"}, "notes": ["A learned potential took the relaxation's first steps, and DFT finished it. No distortion of lower symmetry was looked for, except any that an order of spins or orbitals brings, so the crystal may be unstable against one.", "The values with spin–orbit coupling rest on a further run, with no atom moved. All the others leave it out.", "The hull is built from a list of measured and predicted phases of these elements, in the same method. Most of those were relaxed by a learned potential and then loosely by DFT, which in a few left the potential's cell as it was.", "The formation energy leaves out zero-point energy, which matters with so much hydrogen.", "A label such as Cs1 counts that element's sites, in the structure's order.", "Our list of phases has no other structure of this formula, so none was compared."], "caution": "Some of these results are doubtful; see the notes after them.", "values": {"formation_energy_eV_per_atom": -0.46, "energy_above_hull_meV_per_atom": 1, "cohesive_energy_eV_per_atom": 2.54, "band_gap_eV": 0.83, "gap_is_direct": true, "least_direct_gap_eV": 0.83, "density_g_per_cm3": 4.48, "volume_Å3_per_atom": 34.14, "magnetic_order": "none", "formation_energy_with_spin_orbit_eV_per_atom": -0.46, "band_gap_with_spin_orbit_eV": 0.83, "least_direct_gap_with_spin_orbit_eV": 0.83, "dimensions_of_bonding": 3, "is_polar": false, "nearest_neighbours_Å": {"Sn–H": 1.84, "Sn–As": 2.71, "Cs–H": 2.87}, "neighbours": {"Cs1": "1 H at 3.11 Å, 4 Sn (1 at 3.71, 1 at 3.82 and 2 at 3.93 Å) and 2 As at 3.80 Å [1 more As at 4.54 Å]", "Cs2": "2 H at 2.87 Å (95° apart) and 3 As (2 at 3.64 and 1 at 3.81 Å) [1 more As at 4.12 Å]", "Sn": "1 H at 1.84 Å and 2 As at 2.71 Å (As–Sn–As 102°) [SnHAs₂ trigonal pyramid]", "As": "2 Sn at 2.71 Å (102° apart) and 5 Cs (2 at 3.64, 2 at 3.80 and 1 at 3.81 Å)", "H": "1 Sn at 1.84 Å and 3 Cs (2 at 2.87 and 1 at 3.11 Å)"}, "lowest_mixture_of_other_formulas": [{"formula": "Cs2SnAs", "space_group": "Pbcm", "share_of_atoms": 0.8, "formation_energy_eV_per_atom": -0.575, "structure_is_by_analogy": true}, {"formula": "H2", "space_group": "I4/mmm", "share_of_atoms": 0.2, "formation_energy_eV_per_atom": -0.004, "structure_is_from": "the Materials Project"}], "energy_above_that_mixture_meV_per_atom": 1}, "structure": {"cell": {"a": 7.196, "b": 4.229, "c": 11.377, "beta": 99.56}, "sites": [["Cs", "2e", 0.2074, 0.25, 0.4026], ["Cs", "2e", 0.7189, 0.25, 0.9438], ["Sn", "2e", 0.6889, 0.25, 0.3028], ["As", "2e", 0.1564, 0.25, 0.795], ["H", "2e", 0.4581, 0.25, 0.2048]], "relaxed_in": "r²SCAN+rVV10", "before_relaxation": {"source": "a calculated one from the Alexandria database", "space_group": "P2_1/m", "cell": {"a": 7.327, "b": 4.305, "c": 11.64, "beta": 101.67}, "sites": [["Cs", "2e", 0.2053, 0.25, 0.4013], ["Cs", "2e", 0.7209, 0.25, 0.943], ["Sn", "2e", 0.6871, 0.25, 0.3039], ["As", "2e", 0.1695, 0.25, 0.7969], ["H", "2e", 0.4469, 0.25, 0.2115]]}}, "notes_on_the_results": {"notes": ["Through its 2 As and 1 H, Sn shares corners with 2 Sn (Sn–As–Sn 102°). That count leaves out Cs.", "The formation energy is relative to bcc Cs, grey Sn, grey As and H₂ molecules.", "No moments survive from a start with parallel spins.", "The band gap is direct, at a point near k = (0.33, 0, −0.42). Here k is in the reciprocal axes of the conventional cell.", "At its size, the gap in r²SCAN+rVV10 is typically 20 to 40% too narrow, by our tests, and can be under half the real one."], "on_the_method": {"known_error": "On compounds with a large volume per atom in our tests, it missed measured formation enthalpies by 0.06 eV per atom and volumes by 1.7% on average. Its competing phases and elements may have used any of our builds. Put on one zero, their energies agreed within 0.13 meV per atom in nine of ten, but about one magnetic run in fifty ended in another state."}}, "run_times": {"relaxation_and_ground_state": ["The learned potential PET-MAD, first guess at the structure, which DFT may not use (10 atoms): 9 s on 4 vCPUs (AMD EPYC).", "r²SCAN+rVV10 single point, 2 runs (10 atoms): 11 s (36 k-points) and 19 s (30 k-points, spin-polarised) on 4 vCPUs (Intel Xeon).", "r²SCAN+rVV10 single point (10 atoms, 126 k-points): 4 s on 16 vCPUs (AMD EPYC).", "r²SCAN+rVV10 relaxation (10 atoms, 30 k-points, 10 steps): 8 s on 16 vCPUs (AMD EPYC).", "r²SCAN+rVV10 single point with band energies, 2 runs (10 atoms, 72 k-points): 7 s (bands at 127 k-points) and 8 s (bands at 39 k-points) on 16 vCPUs.", "r²SCAN+rVV10 single point with band energies (10 atoms, 72 k-points, bands at 11 k-points): 19 s on 4 vCPUs (Intel Xeon).", "r²SCAN+rVV10+SOC single point with band energies (10 atoms, 36 k-points, bands at 15 k-points): 6 s on 16 vCPUs (AMD EPYC).", "Together these used 13 vCPU-minutes."]}}